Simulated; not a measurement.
{"formula": "LiCaLaS3", "space_group": "Pnma", "property": "refractive index and optical absorption", "method": {"name": "r²SCAN by independent particles, moved to HSE06's gap, without excitons, local fields, phonons or spin–orbit coupling", "program": "dft", "known_error": "In our tests on 54 crystals with direct gaps over 1.2 eV, it missed the refractive index measured below the gap by 3% on average, while Abbe numbers were about a quarter too high, and absorption near the edge was often only half the measured."}, "notes": ["r²SCAN misplaces the f levels of La, so the transitions from or to them are unreliable.", "The onsets share the error of HSE06's gap. In our tests on 150 semiconductors to which it gave 1 to 4 eV, HSE06 missed the measured gap by 0.3 eV on average, and was up to about 1 eV too narrow in ionic ones.", "The remaining notes are on the crystal's structure and ground state.", "The gap in r²SCAN is typically 20 to 30% too narrow, by our tests."], "values": {"refractive_index_at_long_wavelengths": 2.34, "electronic_permittivity": 5.46, "refractive_index_at_589_nm": 2.46, "refractive_index_at_589_nm_by_polarisation": {"along a": 2.46, "along b": 2.43, "along c": 2.5}, "birefringence_at_long_wavelengths": 0.045, "birefringence_at_589_nm": 0.066, "abbe_number": 13, "onset_of_direct_absorption_at_1_per_μm_eV": 3.22, "onset_above_band_gap_eV": 0.46, "onset_of_direct_absorption_at_10_per_μm_eV": 3.62, "direct_absorption_at_589_nm_per_μm": 0, "efficiency_of_an_ideal_solar_cell_0.5_μm_thick_by_direct_absorption_percent": 3.3}, "structure": {"cell": {"a": 11.211, "b": 4.083, "c": 11.458}, "sites": [["Li", "4c", 0.2503, 0.25, 0.2116], ["Ca", "4c", 0.3314, 0.25, 0.4874], ["La", "4c", 0.4884, 0.25, 0.82], ["S", "4c", 0.0556, 0.25, 0.1351], ["S", "4c", 0.2205, 0.25, 0.8133], ["S", "4c", 0.3826, 0.25, 0.0574]], "relaxed_in": "r²SCAN", "starting_structure": "a calculated one from the Open Quantum Materials Database"}, "ground_state": {"method": "r²SCAN", "program": "dft", "energy_above_hull_meV_per_atom": 49, "magnetic_order": "none"}, "notes_on_the_results": {"notes": ["Every transition is moved up by 0.52 eV, which makes the least direct gap 2.76 eV, as in HSE06. That is also its band gap.", "The transition across r²SCAN's least direct gap, at Γ, is forbidden or nearly so: its Kane energy 2|p|²/m is under 0.01 eV. The first transition at that point whose mean Kane energy is 1 eV or more lies 0.65 eV higher.", "Direct absorption that is under 1 per μm, but can still matter in a thick piece, begins at the least direct gap of 2.76 eV.", "Some polarisation reaches 1 per μm at 3.12 eV, and at 3.44 eV all of them do, a spread of 0.33 eV. By axis, it is first reached at 3.17 eV along a, 3.44 eV along b and 3.12 eV along c.", "Up to 10 eV, the mean ε₂, smoothed by 0.1 eV, has peaks of 6.5 at 4.7 eV and 9.7 at 6.7 eV.", "Sunlight (AM1.5G) offers 3.4 mA/cm² above the band gap of 2.76 eV, of which a film 500 nm thick on a mirror, with no reflection at its front, absorbs 1.5. With only the radiative loss of a perfect absorber with that gap, a film's efficiency would be 3.3%."]}, "run_times": {"this_property": ["HSE06 single point with band energies (24 atoms, 24 k-points, bands at 3 k-points): 36 s on 32 vCPUs (Intel Xeon).", "r²SCAN single point with independent-particle optics (24 atoms, 32 k-points, 251 bands, k·p interpolation between the k-points): 2.9 min on 4 vCPUs (Intel Xeon).", "r²SCAN single point with independent-particle optics (24 atoms, 32 k-points, 1 k-point for the optics, 108 empty bands): 42 s on 4 vCPUs (Intel Xeon).", "Together these used 34 vCPU-minutes."]}}